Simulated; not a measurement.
{"guest": "Nb", "face": "Ti(0001)", "about": "Nb in place of Ti, from the face inwards. That bears on whether it gathers at the face of a growing film of Ti, or is buried in it.", "method": "Plane-wave PAW DFT in VASP 6.6.1, with its usual datasets at 450 eV. rev-vdW-DF2 made the structures, from the proposals of the learned potential PET-MAD. RPBE, BEEF-vdW and r²SCAN+rVV10 are single points on those, with all lengths scaled to each one's own lattice. The face is an ideal one, in a small cell with no other defect, and energies are electronic unless they say otherwise. The slab is Ti42, 11.5 Å thick with its lowest 14 atoms held, in a cell of 0.51 nm² by 25 Å. Its k-mesh is 3×3 for structures and 5×5 for energies, which are extrapolated from a Gaussian smearing of 0.2 eV, and have a dipole correction. The slab's runs have no spin, and each state was tested for a magnet from one start in rev-vdW-DF2. Against rev-vdW-DF2's, lengths are +1.8% in RPBE, +0.7% in BEEF-vdW, +0.6% in r²SCAN+rVV10. The guest is counted from solid Nb, and the atom that it replaces from solid Ti.", "search": "One Ti atom was replaced in each of 3 of its planes. At each site, PET-MAD relaxed 32 starts up to 1.5 Å off the site, and DFT the lowest one or two that stayed within 2.4 Å of it and left the other atoms on theirs. Any structure in which whole planes of the film had slid was set aside, even if lower, since these values are for the unfaulted film. The guest may be lower between the atoms, on top of the face, or where a neighbour has filled the site, none of which is sought here, and nor is any barrier.", "known_errors": ["Our check against measurements, mostly quoted ones, had only lone atoms in pure metals, with no halogen and only two on a lattice site. It added the interstitials' zero-point energies. For the deepest H's energy against the enthalpy of solution in the bulk, in 14 cases (H), rev-vdW-DF2 was off by a mean 0.11 eV (24% of their mean size), and by 21% in the changes between them, which met our mark. The first figure is 42% in RPBE, 52% in BEEF-vdW and 23% in r²SCAN+rVV10. For the face's state against the deepest, beside the enthalpy of segregation, in 15 cases (C, S, Si and H), rev-vdW-DF2 was off by a mean 0.29 eV (23% of their mean size), and by 56% in the changes between them, which missed our mark. The first figure is 25% in RPBE, 25% in BEEF-vdW and 30% in r²SCAN+rVV10. Those on a lattice site were off by 0.70 eV (50%) and 0.75 eV (79%), against measurements that we had marked beforehand as weak.", "In random samples, the differences between a case's states and tops moved by a mean 0.01 eV (1% of their mean size) and at most 0.10 eV, in 174 cases, with two more k-points each way in rev-vdW-DF2. Lone atoms' formation energies then moved by a mean 0.01 eV (1% of their mean size) and at most 0.14 eV, in 171 cases. The Bader charges' grid wasn't tested.", "Our DFT code, a second code with its own datasets, differed on the energies between states and tops by a mean 0.02 eV (1% of their mean size) and at most 0.14 eV, in 122 cases, and in r²SCAN+rVV10 by a mean 0.02 eV (1% of their mean size) and at most 0.15 eV, in 122 cases. It didn't repeat the formation energies.", "On lattice sites, a larger slab moved those differences in rev-vdW-DF2 by a mean 0.11 eV (13% of their mean size) and at most 0.53 eV, in 18 cases, and the formation energies by a mean 0.09 eV (5% of their mean size) and at most 0.59 eV, in 20 cases.", "Between the atoms, a larger slab moved those differences in rev-vdW-DF2 by a mean 0.08 eV (4% of their mean size) and at most 0.37 eV, in 9 cases, and the formation energies by a mean 0.05 eV (4% of their mean size) and at most 0.20 eV, in 9 cases.", "With three times the starts, on the same potential, 1 of 119 states and 1 of 15 tops were new or over 0.05 eV lower."], "sites": [{"site_under_the_outermost_atoms_Å": 0.0, "the_guest_lies": "in the site", "formation_energy_eV": {"rev-vdW-DF2": 0.38, "RPBE": 0.32, "BEEF-vdW": 0.34, "r²SCAN+rVV10": 0.29, "range": "0.09 eV, 27% of their mean size", "signs": "agree"}, "energy_over_that_at_4.5_Å_eV": {"rev-vdW-DF2": 0.05, "RPBE": 0.01, "BEEF-vdW": 0.03, "r²SCAN+rVV10": -0.05, "range": "0.10 eV, of values near zero", "signs": "differ"}, "in_rev-vdW-DF2": {"move_off_the_site_Å": 0.25, "height_over_the_clean_face's_outermost_atoms_Å": -0.25, "nearest_neighbours_Å": {"Ti": [2.66, 2.66, 2.66, 2.94, 2.94, 2.94, 2.96, 2.96, 2.96]}, "bader_charge_e": -1.19, "largest_move_of_a_film_atom_Å": 0.14, "it_and_its_neighbours_Å": "Nb 0.00 0.00 -0.25; Ti 1.76 -0.34 -2.22; Ti -1.18 -1.35 -2.22; Ti -0.58 1.70 -2.22; Ti 2.77 0.93 0.04; Ti -0.58 -2.87 0.04; Ti -2.20 1.94 0.04; Ti -2.78 -0.97 0.04; Ti 0.55 2.89 0.04; Ti 2.23 -1.92 0.04"}}, {"site_under_the_outermost_atoms_Å": 2.2, "the_guest_lies": "in the site", "formation_energy_eV": {"rev-vdW-DF2": 0.35, "RPBE": 0.31, "BEEF-vdW": 0.33, "r²SCAN+rVV10": 0.33, "range": "0.04 eV, 12% of their mean size", "signs": "agree"}, "energy_over_that_at_4.5_Å_eV": {"rev-vdW-DF2": 0.02, "RPBE": 0.01, "BEEF-vdW": 0.01, "r²SCAN+rVV10": -0.01, "range": "0.03 eV, of values near zero", "signs": "too near zero to tell"}, "in_rev-vdW-DF2": {"move_off_the_site_Å": 0.11, "height_over_the_clean_face's_outermost_atoms_Å": -2.05, "nearest_neighbours_Å": {"Ti": [2.74, 2.74, 2.75, 2.92, 2.93, 2.93, 2.93, 2.93, 2.94, 2.97, 2.97, 2.98]}, "bader_charge_e": -1.31, "largest_move_of_a_film_atom_Å": 0.1, "it_and_its_neighbours_Å": "Nb 0.00 0.00 -2.05; Ti 0.57 -1.65 0.05; Ti 1.14 1.33 0.05; Ti -1.73 0.32 0.05; Ti 0.55 2.87 -2.18; Ti 2.21 -1.92 -2.19; Ti -2.77 -0.96 -2.18; Ti 2.76 0.97 -2.17; Ti -2.23 1.90 -2.17; Ti -0.54 -2.88 -2.17; Ti 1.10 1.26 -4.51; Ti -1.64 0.31 -4.51; Ti 0.55 -1.59 -4.51"}}, {"site_under_the_outermost_atoms_Å": 4.5, "the_guest_lies": "in the site", "formation_energy_eV": {"rev-vdW-DF2": 0.33, "RPBE": 0.31, "BEEF-vdW": 0.32, "r²SCAN+rVV10": 0.34, "range": "0.03 eV, 9% of their mean size", "signs": "agree"}, "in_rev-vdW-DF2": {"move_off_the_site_Å": 0.04, "height_over_the_clean_face's_outermost_atoms_Å": -4.49, "nearest_neighbours_Å": {"Ti": [2.89, 2.89, 2.9, 2.91, 2.91, 2.91, 2.91, 2.91, 2.91, 2.91, 2.92, 2.92]}, "bader_charge_e": -1.45, "largest_move_of_a_film_atom_Å": 0.06, "it_and_its_neighbours_Å": "Nb 0.00 0.00 -4.49; Ti 1.65 -0.32 -6.84; Ti -0.56 1.59 -6.84; Ti -1.11 -1.28 -6.84; Ti -0.55 1.59 -2.11; Ti 1.65 -0.32 -2.12; Ti -1.10 -1.27 -2.11; Ti 0.54 2.86 -4.51; Ti -2.75 -0.96 -4.51; Ti 2.21 -1.90 -4.51; Ti -2.20 1.91 -4.51; Ti 2.76 0.95 -4.51; Ti -0.56 -2.86 -4.51"}}], "doubts": ["Some of these results are doubtful; see the notes after them."], "notes_on_the_results": {"doubts": ["The clean slab is 0.02 eV lower with spin in rev-vdW-DF2, with a moment of 5.1 μB. Every method's energy includes that gain, and the structure wasn't relaxed with it.", "The state at 2.2 Å is 0.02 eV lower with spin in rev-vdW-DF2, with a moment of 5.6 μB. Every method's energy includes that gain, and the structure wasn't relaxed with it.", "The state at 4.5 Å is 0.02 eV lower with spin in rev-vdW-DF2, with a moment of 5.3 μB. Every method's energy includes that gain, and the structure wasn't relaxed with it."]}, "run_times": ["rev-vdW-DF2 single points on a crystal at several volumes in VASP, 2 runs (1 to 2 atoms): 382 to 539 s each on 16 vCPUs (AMD EPYC).", "RPBE single points on a crystal at several volumes in VASP, 2 runs (1 to 2 atoms): 25 to 63 s each on 16 vCPUs (AMD EPYC, Intel Xeon).", "BEEF-vdW single points on a crystal at several volumes in VASP, 2 runs (1 to 2 atoms): 380 to 542 s each on 16 vCPUs (AMD EPYC).", "r²SCAN+rVV10 single points on a crystal at several volumes in VASP, 2 runs (1 to 2 atoms): 96 to 160 s each on 16 vCPUs (AMD EPYC).", "a search with the learned potential PET-MAD, 4 runs (42 atoms): 29 to 39 s each on 16 vCPUs (AMD EPYC, Intel Xeon).", "rev-vdW-DF2 relaxation of a slab in VASP, with the learned potential PET-MAD choosing the steps, 5 runs (42 atoms): 1,529 to 3,253 s each on 16 vCPUs (AMD EPYC, Intel Xeon).", "rev-vdW-DF2 single point on a slab in VASP, with Bader's charges by critic2, 4 runs (42 atoms): 1,603 to 4,631 s each on 16 vCPUs (AMD EPYC).", "RPBE, BEEF-vdW and r²SCAN+rVV10 single points on a slab in VASP, 4 runs (42 atoms): 5,119 to 7,475 s each on 16 vCPUs (AMD EPYC).", "rev-vdW-DF2 test for spin in VASP, 4 runs (42 atoms): 8,768 to 11,139 s each on 16 vCPUs (AMD EPYC)."]}